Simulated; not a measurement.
{"formula": "BaZr(AsO4)2", "space_group": "C2/m", "property": "elastic stiffness", "method": {"name": "r²SCAN, from the stresses under strains of about 1% with the atoms relaxed, at 0 K", "program": "dft", "known_error": "In our tests of r²SCAN on semiconductors and insulators without moments, the bulk modulus was typically 6% from the measured one (167 crystals), and the shear modulus 4%, mostly too high (57)."}, "notes": ["The constants are the independent ones, in Voigt's notation, with x along a and y in the plane of a and b.", "The first three moduli are a polycrystal's, as Hill's means of Reuss's and Voigt's bounds, and they give the sound speeds and the Debye temperature. The hydrostatic bulk modulus is a single crystal's, in the limit of zero pressure. The minimum conductivity is Cahill's estimate of what vibrations alone would carry in the same solid fully disordered, at high temperature, and isn't the crystal's.", "An elastically stable crystal can still have unstable vibrations.", "The remaining notes are on the crystal's structure and ground state.", "The gap in r²SCAN is typically 20 to 30% too narrow, by our tests."], "caution": "Some of these results are doubtful; see the notes after them.", "values": {"bulk_modulus_GPa": 51.5, "shear_modulus_GPa": 32.5, "young_modulus_GPa": 80.6, "poisson_ratio": 0.24, "elastically_stable": true, "elastic_constants_GPa": {"C11": 62.1, "C12": 39.1, "C13": 22.3, "C22": 163, "C23": 49.8, "C33": 100, "C44": 42.4, "C55": 30.9, "C66": 31.3, "C15": -14.4, "C25": -17.5, "C35": -11.6, "C46": -13.3}, "density_g_per_cm3": 4.37, "hydrostatic_bulk_modulus_GPa": 42.3, "bulk_modulus_bounds_GPa": [42.3, 60.8], "shear_modulus_bounds_GPa": [29.8, 35.2], "universal_anisotropy_index": 1.3, "bulk_over_shear_modulus": 1.59, "young_moduli_along_x_y_z_GPa": [48.3, 123, 82.3], "linear_compressibilities_along_x_y_z_per_TPa": [15.1, 1.48, 7.11], "longitudinal_sound_speed_km_per_s": 4.66, "transverse_sound_speed_km_per_s": 2.73, "mean_sound_speed_km_per_s": 3.02, "debye_temperature_K": 357, "minimum_lattice_thermal_conductivity_W_per_m_K": 0.88}, "structure": {"cell": {"a": 8.633, "b": 5.59, "c": 7.992, "beta": 93.53}, "sites": [["Ba", "2a", 0, 0, 0], ["Zr", "2c", 0, 0, 0.5], ["As", "4i", 0.3689, 0, 0.7183], ["O", "4i", 0.233, 0, 0.5587], ["O", "4i", 0.3069, 0, 0.9104], ["O", "8j", 0.0199, 0.2527, 0.3067]], "relaxed_in": "r²SCAN", "starting_structure": "a calculated one from the Materials Project"}, "ground_state": {"method": "r²SCAN", "program": "dft", "energy_above_hull_meV_per_atom": 0, "magnetic_order": "none"}, "notes_on_the_results": {"notes": ["The crystal is so anisotropic that its polycrystal's bulk modulus, and what follows from that, is only a rough guide."]}, "run_times": {"this_property": ["r²SCAN relaxation in a fixed cell for the elastic constants, 3 runs (12 atoms, 96 k-points): from 7 s to 10 s (both of those: 6 steps) on 16 vCPUs (AMD EPYC), summing to 25 s.", "r²SCAN relaxation in a fixed cell for the elastic constants, 6 runs (12 atoms, 96 k-points): from 16 s (2 steps) to 57 s (6 steps) on 4 vCPUs, summing to 3.0 min.", "Together these used 19 vCPU-minutes."]}}